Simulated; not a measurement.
{"what": "Modifying a surface, as before an etch: added HCl, on GaN(0001), with OH on three in four of the top Ga atoms and H₂O on the rest", "coverage": "2 HCl molecules in the cell, which is 1.9 per nm², or 1/6 for each (1×1) cell of the unreconstructed face", "series": "The coverage changes, through 1, 2, 4, 6 and 8 in the cell.", "method": "Plane-wave PAW DFT in our DFT code, with a smooth cutoff centred on 570 eV, a Γ-centred 2×2 mesh, a dipole correction, and Gaussian smearing of 0.02 eV, extrapolated to zero. Slabs and gases were relaxed in r²SCAN+rVV10. RPBE, rev-vdW-DF2 and HSE06 are single points on the r²SCAN+rVV10 structures and lattice, and of those only rev-vdW-DF2 has dispersion. The cell keeps the untreated lattice, so a modified layer can be strained. Energies have no zero-point, thermal or spin–orbit terms, and none is a barrier. Each slab's energy had a search for lower electronic states, spin-polarised ones included (a lighter one in HSE06). Each gas is the lowest of a few shapes, in each functional's own lowest spin, which needn't be the measured ground state.", "starting_surface": "Ga₄₈H₂₄N₄₈O₁₂, over 104.9 Å². The slab was cut from the bulk crystal, with 4 bilayers, and H on three in four of the back's N atoms, which fills its bands. The lowest 2 bilayers and those H are held. The top's arrangement is the lowest in DFT of several that annealing with the learned potential PET-MAD-S proposed. The slab is undoped, so the field of the crystal's spontaneous polarisation isn't screened by carriers.", "search": "Basin hopping with short anneals, on the learned potentials PET-MAD-XS and PET-MAD-S (1.6), which have no spin, tried 4,076 structures, with the added atoms on the surface, in its bonds and beneath it. From the lowest, 200 more were tried on another learned potential. The lowest structures at a neighbouring coverage (after a further search) and with other added elements were also tried here, first on a learned potential. The structure shown was missed by this coverage's own search, and made from the lowest with another element in the added one's place. The surface's own atoms could move, but none was added or lost. A structure didn't count if a molecule had come off (but for a hydride that hydrogen bonds hold), if two like added atoms had bonded, if one lay among the held atoms, or if it stood over 6 Å above the starting top. DFT calculated 28 of them and relaxed 26, with PET-MAD-S choosing the optimiser's steps. The lowest in this cell needn't be the real surface's form, nor one that it can reach.", "known_errors": "This surface's values haven't been checked against measurements. On elemental metals, r²SCAN+rVV10 overbound 14 measured adatoms by a mean 12% of their bonds (0.41 eV), and RPBE erred by 5%. Against nine measured enthalpies of reactions among main-group gases, the bare electronic energies were off by a mean 2% (0.16 eV) in r²SCAN+rVV10, 8% in RPBE, 5% in rev-vdW-DF2 and 2% in HSE06. Against four of tungsten's fluorides, which also lack spin–orbit coupling, r²SCAN+rVV10 overbound by a mean 7% (0.9 eV). Removal energies haven't been checked against measurements, and aren't etch rates. They can jump by several eV between coverages, with how well the hole heals. Of about 1,600 whose remaining atoms another calculation also reached, a fifth were over 10% lower with the rest in its lowest known form. RPBE's removal energies can be far below the others'. In one test each on Si, TiN and HfO₂, relaxing the slabs in RPBE at its own volume raised them by 1, 5 and 19% (up to 0.65 eV), which closed under a fifth of that difference. A second search, twice as hard and from another seed, ended over 0.05 eV a cell above or below the first in 3 of 78 plain overlayers, and in 33 of 76 rebuilt layers. Those 33 differed by a median 3% of the mean reaction energy (0.04 eV), and four by over 10%. On the same structures and one k-point, VASP differed from our DFT code by a mean 0.7% in both 173 reaction energies (0.01 eV) and 100 removal energies (0.03 eV). Lower structures can still have been missed. A rebuilt layer's shift of levels depends on the structure that its search ended in, which all the methods share. In 76 such layers a second search moved it by a mean 22% (0.24 eV) in r²SCAN+rVV10, and by up to 2 eV, with a change of sign. It moved 78 plain overlayers' shifts by a mean 4%, and seven of those by 0.05 to 0.5 eV.", "lowest_structure_in_r²SCAN+rVV10": "Back bonds broken in the cell: 8. Added atoms that lie beneath a neighbour, other than H on N, O or a halogen: 0. Atoms other than H, N, O, S and halogens that lie over 1.2 Å from the starting places that they best match: 2 Ga (up to 5.8 Å; 2 lifted by over 1.5 Å, and at most 2.8). Still whole: 0 of the 2 HCl. New bonds among the surface's own atoms: 1 Ga–N. New bonds to the starting surface's terminal groups aren't counted, though those can take part. The starting surface had 3 H₂O more. Formed, and still on the surface: 1 H₃O⁺ and 1 NH₃ (1 bonded to an atom of the surface).", "reaction_energies_eV (negative is downhill)": [{"reaction": "HCl(g) → HCl(surface, split or whole)", "mean_from_the_starting_surface": {"r²SCAN+rVV10": -1.87, "RPBE": -1.57, "rev-vdW-DF2": -1.67, "HSE06": -1.8}, "methods_on_its_sign": "they agree"}], "taking_off_an_atom": {"about": "The energy to take one atom of the surface into the gas, alone or with ligands from within 5 Å. PET-MAD-S ranked up to 12 unlike atoms that have enough within that reach, mostly with only their own and the nearest others, and DFT relaxed what the easiest of those left behind. That had no further search, so each value is an upper bound on its reaction's energy in this cell. A lone atom was taken from a modified site. Bonds and moves are net changes, since a like atom can drop into the hole. Only these products were tried.", "from_this_surface": [{"leaves_as": "NH₃(g)", "its_unpaired_electrons_in_r²SCAN+rVV10": 0, "energy_eV": {"RPBE": 0.37, "rev-vdW-DF2": 0.94, "HSE06": 0.75}, "methods_on_the_sign": "they agree", "bonds_cut": {"Ga–N": 1}, "its_ligands": "It had 3 of its 3 ligands already.", "atoms_tried": 1, "largest_move_of_the_rest_Å": 1.06}]}, "the_modified_layer": {"about": "All in r²SCAN+rVV10, as means over each group. For the surface's own atoms, two numbers are the values before and after the modification. Bonds are judged by distance. A back bond joins two of the starting surface's atoms, other than H and terminal groups, and counts as broken once it's 25% longer or another atom has gone into it. ICOHP (more negative for a stronger covalent bond, and not a bond energy) and the bond order ICOBI come from our DFT code's own, still provisional projection, and compare only between bonds of the same elements. Bader's charges are left out where their basins are in doubt. Löwdin's depend on the projection, and show only trends. The starting surface already has atoms like the added ones, so which count as added, here and in the structure, goes only by matching their places, and differs from the net change. That also counts any contact that has only slipped across our limit for a bond, with hardly a move.", "added_atoms": [{"atoms": "2 Cl, bonded to 1 Ga", "height_over_those_Å": 1.96, "Bader_charge_e": -0.65, "Löwdin_charge_e": -0.32, "Cl–Ga": {"length_Å": 2.207, "ICOHP_eV": -6.45, "ICOBI": 0.8}}, {"atoms": "2 H, bonded to 1 N", "height_over_those_Å": 0.36, "Bader_charge_e": 0.38, "Löwdin_charge_e": 0.31, "H–N": {"length_Å": 1.021, "ICOHP_eV": -9.25, "ICOBI": 0.85}}], "net_change_in_the_count_of_H_atoms, by_their_bonds_to_atoms_other_than_H": {"H on N": 7, "H on O": -5}, "lowest_and_highest_added_atom_over_the_starting_top_Å": [-2.69, 2.17], "mean_distance_to_the_nearest_like_added_atom_Å": {"H": 2.88, "Cl": 5.07}, "the_surface's_atoms": [{"atoms": "1 Ga, bonded to 1 Cl of the added atoms", "rise_Å": -0.08, "Bader_charge_e": [1.74, 1.73], "change_of_Löwdin_charge_e": -0.08, "back_bonds_an_atom": {"before": 3.0, "kept": 2.0, "broken": 1.0}, "kept_back_bonds": {"to": "N", "length_Å": [1.951, 1.956], "ICOHP_eV": [-5.57, -5.32], "ICOBI": [0.647, 0.633]}}, {"atoms": "1 lifted Ga, bonded to 1 Cl of the added atoms", "rise_Å": 2.76, "Bader_charge_e": [1.74, 1.9], "change_of_Löwdin_charge_e": 0.08, "back_bonds_an_atom": {"before": 3.0, "kept": 0.0, "broken": 3.0, "new": {"N": 1.0}}}, {"atoms": "2 N, bonded to 1 H of the added atoms", "rise_Å": 0.0, "Bader_charge_e": [-1.66, -1.49], "change_of_Löwdin_charge_e": 0.03, "back_bonds_an_atom": {"before": 4.0, "kept": 3.0, "broken": 1.0}, "kept_back_bonds": {"to": "Ga", "length_Å": [1.934, 1.945], "ICOHP_eV": [-5.8, -5.59], "ICOBI": [0.673, 0.642]}}], "broken_back_bonds_in_the_cell": 8, "held_by_hydrogen_bonds_alone": {"H₃O⁺": 1}}, "levels_eV": {"about": "The edges are the highest filled and lowest empty levels on the mesh, from the vacuum over the top face. The whole slab's are often states of its untreated back, so the upper half's take only levels with a third or more of their weight above about the starting slab's middle, and can jump by 1 eV or more as a level crosses that share. They are a thin slab's, which may be surface states, and aren't the bulk's ionisation energy or electron affinity.", "edges": {"r²SCAN+rVV10": {"before": {"whole_slab": [-6.54, -3.9], "upper_half": [-6.54, -3.06]}, "after": {"whole_slab": [-7.02, -4.31], "upper_half": [-7.02, -3.42]}}, "HSE06": {"before": {"whole_slab": [-7.14, -3.73], "upper_half": [-7.14, -2.93]}, "after": {"whole_slab": [-7.64, -4.14], "upper_half": [-7.64, -3.3]}}}, "rise_of_the_vacuum_level_over_the_held_atoms'_potential": {"RPBE": 0.42, "rev-vdW-DF2": 0.4}}, "other_structures": {"others_that_r²SCAN+rVV10_relaxed_to_within_0.01_to_0.2_eV_a_cell": 2, "some_with_other_sites_or_bonds (which needn't be the next lowest)": [{"r²SCAN+rVV10_energy_above_this_one_eV_a_cell": 0.51, "added_atoms": "2 Cl bonded to 1 Ga; 2 H bonded to 1 N. Broken bonds of the surface's own: 7."}, {"r²SCAN+rVV10_energy_above_this_one_eV_a_cell": 0.9, "added_atoms": "2 Cl bonded to 1 Ga; 2 H bonded to 1 N. Broken bonds of the surface's own: 3."}, {"r²SCAN+rVV10_energy_above_this_one_eV_a_cell": 1.09, "added_atoms": "2 Cl bonded to 1 Ga; 2 H bonded to 1 O. Broken bonds of the surface's own: 0."}]}, "structure": {"about": "Relaxed in r²SCAN+rVV10, in Cartesian Å, and without its 57 deepest atoms.", "cell": [[11.006, 0.0, 0.0], [-5.503, 9.531, 0.0], [0.0, 0.0, 31.0]], "added": ["Cl 8.29 0.91 15.90", "Cl -1.15 5.08 13.50", "H -4.06 7.28 11.11", "H -1.55 8.68 11.04"], "others": ["H 3.33 6.09 16.29", "H 0.13 0.19 16.14", "H 5.08 8.18 15.88", "O 3.85 6.66 15.72", "N 5.44 9.02 15.42", "H -4.71 8.81 14.91", "O 5.37 3.15 14.65", "H 6.31 3.09 14.26", "H 4.93 2.35 14.18", "Ga 9.42 0.13 14.16", "H 5.01 3.99 14.09", "Ga 3.72 6.37 13.96", "H 6.96 0.49 13.72", "H 8.28 3.30 13.59", "H 0.92 3.06 13.58", "H 1.21 0.75 13.48", "H 3.68 0.88 13.45", "H 1.76 5.09 13.38", "O 7.44 2.98 13.23", "O 1.96 0.18 13.23", "O 1.74 3.42 13.22", "O 4.56 1.25 13.22", "O 1.99 6.06 13.22", "O 2.10 9.50 13.22", "O 4.68 5.01 13.22", "O 4.27 7.97 13.20", "O -0.67 1.38 13.19", "Ga -0.90 1.60 11.41", "Ga 4.59 4.77 11.41", "Ga 1.80 0.09 11.41", "Ga 4.58 1.56 11.41", "Ga 7.39 3.12 11.40", "Ga 1.81 3.20 11.39", "Ga 7.37 0.03 11.38", "Ga 4.54 7.96 11.37", "Ga 1.87 6.29 11.35", "Ga -0.97 4.85 11.32", "H 0.06 7.83 11.10", "H 6.97 5.43 11.08", "N 3.67 3.17 10.79", "N 6.40 1.57 10.76", "N 1.02 7.92 10.76", "N -4.63 8.04 10.75", "N -1.81 3.18 10.74", "N 6.41 4.66 10.73", "N 3.69 6.35 10.71", "N 0.89 4.78 10.71", "N 0.91 1.63 10.71", "N 9.17 0.02 10.70", "N 3.59 0.04 10.69", "O -1.81 6.31 10.61", "Ga 3.67 3.18 8.82", "Ga 6.41 1.58 8.80", "Ga -1.83 3.18 8.80", "Ga -1.83 6.35 8.79", "Ga 0.91 7.94 8.79", "Ga 0.92 1.60 8.78", "Ga 6.43 4.76 8.78", "Ga -4.58 7.95 8.78", "Ga 0.91 4.77 8.78", "Ga 3.68 6.35 8.78", "Ga 9.17 0.01 8.78", "Ga -1.84 9.52 8.76", "N 7.33 6.36 8.15", "N 4.58 1.59 8.15", "N 4.60 4.76 8.15", "N 1.83 9.53 8.15", "N 7.34 3.17 8.14", "N -0.91 7.94 8.14", "N 4.59 7.94 8.14", "N 1.84 3.18 8.14", "N 1.84 6.36 8.14", "N 1.82 0.00 8.13", "N -0.91 1.59 8.13", "N -0.92 4.76 8.13"]}, "run_times": ["r²SCAN+rVV10 relaxation of the starting surface in our DFT code, with other functionals' single points (132 atoms): 542 s on 16 vCPUs (AMD EPYC).", "r²SCAN+rVV10 relaxations of a gas in our DFT code, with other functionals' single points, 2 runs (2 to 4 atoms): 56 to 291 s each on 8 vCPUs (AMD EPYC).", "relaxations with the treatment undone, on the learned potential PET-MAD-S (1.6): 20 s on 16 vCPUs (Intel Xeon 6975P-C).", "HSE06 single points in our DFT code, from r²SCAN+rVV10's states (132 atoms): 793 s on 32 vCPUs (AMD EPYC).", "basin hopping on the learned potentials PET-MAD-XS and PET-MAD-S (1.6), 4 runs (136 atoms): 1,681 to 2,361 s each on 16 vCPUs (AMD EPYC, Intel Xeon).", "random changes to structures, with no calculation: 13 s on 4 vCPUs (Intel Xeon).", "relaxations with a learned potential, and not DFT, 4 runs (136 atoms): 1 to 41 s each on one shared H100.", "r²SCAN+rVV10 relaxations of a coverage's candidates in our DFT code, with other functionals' single points, 3 runs (136 atoms): 1,166 to 7,175 s each on 16 vCPUs (AMD EPYC 9755, Intel Xeon).", "r²SCAN+rVV10 relaxations of the surfaces that products leave behind, in our DFT code, with other functionals' single points (132 atoms): 747 s on 16 vCPUs (AMD EPYC 9755).", "HSE06 single points in our DFT code, from r²SCAN+rVV10's states (136 atoms): 66 s on one H100."]}